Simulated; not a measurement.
{"formula": "BiSbTe3", "space_group": "P2/m", "property": "a dopant's or impurity's charge states, levels and formation energy", "of": {"defect": "interstitial Pt"}, "series": ["Guests between the atoms in BiSbTe3 (P2/m)", "Pt between the atoms in different crystals"], "results": {"r²SCAN+rVV10": {"method": {"name": "r²SCAN+rVV10 supercell at one k-point, searched from several starting structures in PBEsol, with more supplied afterwards, corrected for its size, and set against HSE06's band edges, with the energies of the states that are stable or nearly so from a larger supercell of 100 atoms at four k-points", "program": "VASP 6.6.1 for the supercells and the alignment of the band edges, and our DFT code for the host's permittivities, gap in HSE06 and competing phases, with our own scripts for the search, the relaxations and the size correction", "known_error": "As it's run here, against 10 measured levels of interstitials (all in Si or Ge), this method was 0.08 eV off on average, or 7% of the gap (18% at worst), where guessing mid-gap is 27% off. Any that it didn't find in the gap (2) count as at its edge. That passed our mark. As it's run here, against 33 measured levels of 4d and 5d metals on a site (21 in Si or Ge), this method was 0.18 eV off on average, or 14% of the gap (35% at worst), and mostly too high, where guessing mid-gap is 26% off. Any that it didn't find in the gap (5) count as at its edge. That passed our mark. For impurities of all sorts it missed our pass mark in Ge, since it lacked over a fifth of the levels and it often mistook the change from one guest to another: 29 levels were 24% of the gap off on average, and mostly too high. The tests of the method as it's run here weren't blind: the calculation, and our rules for which values count, were refined after results on those cases had been seen, though nothing was fitted to them. Formation energies were checked only for 8 interstitial 3d metals in Si, and were 0.43 eV (16%) from measured ones on average, and mostly too low.", "formation_energies": "They are VASP's, all raised by 0.02 eV, which is our DFT code's difference from it on single points at a charge of 0, each with its own elements. That is because VASP's PAW files here are lighter."}, "values": {"host_band_gap_in_HSE06_eV": 0.6, "stable_charges": [0], "further_charges_may_be_stable": true, "transition_levels": [], "formation_energy_with_fermi_level_at_valence_band_top_eV": {"+4": 1.83, "+3": 2.17, "+2": 1.88, "+1": 2.01, "0": 1.71}, "formation_energy_with_fermi_level_in_mid_gap_eV": 1.71, "growth_for_these_energies": {"favours_the_defect": "most", "chemical_potentials_from_elements_at_0_K_eV": {"Pt": -1.14}, "in_equilibrium_with": ["solid Sb₂Te₃ from the Materials Project", "solid PtTe₂ from the Materials Project", "solid PtSb₂ from the Materials Project"]}}, "bader_charges": {"method": "Bader's partition of r²SCAN+rVV10's density in our DFT code, on VASP's structures and spins, in units of e. They are usually much smaller than formal charges.", "by_the_cell's_charge": {"0": {"guest": -0.54, "nearest_neighbours": [{"element": "Sb", "count": 1, "mean_charge": 0.62, "in_the_perfect_crystal": 0.6}, {"element": "Te", "count": 3, "mean_charge": -0.23, "in_the_perfect_crystal": -0.38}]}}}, "second_code": {"method": "Our DFT code repeated the stable states in r²SCAN+rVV10 as single points on VASP's structures and spins, with its own PAW files and its own energies of the elements. It then searched each for a lower electronic state, with the spin free and the atoms held. The structures, the band edges, any change in a larger supercell and any hydrogen-like estimate are taken from the first calculation, so those aren't checked.", "formation_energy_from_the_elements_in_mid_gap": {"VASP_eV": 0.55, "dft_eV": 0.57, "difference_as_percent": 3.1}, "search_by_charge": {"0": "It found no state more than 0.05 eV lower."}}}, "HSE06": {"method": {"name": "HSE06 supercell at one k-point, with the atoms relaxed from where r²SCAN+rVV10 left them after a search in PBEsol, and from the structures that were supplied afterwards, and corrected for its size, with r²SCAN+rVV10's changes of energy in a larger supercell of 100 atoms at four k-points", "program": "Our DFT code, after the semilocal runs in VASP 6.6.1, with our own scripts for the search, the relaxations and the size correction", "known_error": "As it's run here, against 9 measured levels of interstitials (all in Si or Ge), this method was 0.13 eV off on average, or 12% of the gap (28% at worst), where guessing mid-gap is 26% off. Any that it didn't find in the gap (2) count as at its edge. That missed our pass mark, since it lacked over a fifth of the levels. It gave no value for 1 more. As it's run here, against 33 measured levels of 4d and 5d metals on a site (21 in Si or Ge), this method was 0.12 eV off on average, or 10% of the gap (32% at worst), and mostly too high, where guessing mid-gap is 26% off. Any that it didn't find in the gap (6) count as at its edge. That passed our mark. For impurities of all sorts it missed our pass mark in Ge, since it lacked over a fifth of the levels and it often mistook the change from one guest to another: 30 levels were 24% of the gap off on average, and mostly too high. The tests of the method as it's run here weren't blind: the calculation, and our rules for which values count, were refined after results on those cases had been seen, though nothing was fitted to them."}, "values": {"host_band_gap_eV": 0.63, "stable_charges": [4, 0], "further_charges_may_be_stable": true, "transition_levels": [{"charges": "+4/0", "above_valence_band_eV": 0.02, "below_conduction_band_eV": 0.62}]}}, "DD-RSH-CAM": {"method": {"name": "DD-RSH-CAM supercell at one k-point, with the atoms relaxed from where r²SCAN+rVV10 left them after a search in PBEsol, and from the structures that were supplied afterwards, and corrected for its size, with r²SCAN+rVV10's changes of energy in a larger supercell of 100 atoms at four k-points", "program": "Our DFT code, after the semilocal runs in VASP 6.6.1, with our own scripts for the search, the relaxations and the size correction", "known_error": "As it's run here, against 9 measured levels of interstitials (all in Si or Ge), this method was 0.23 eV off on average, or 20% of the gap (54% at worst), and mostly too high, where guessing mid-gap is 26% off. Any that it didn't find in the gap (2) count as at its edge. That missed our pass mark, since it lacked over a fifth of the levels. It gave no value for 1 more. As it's run here, against 31 measured levels of 4d and 5d metals on a site (21 in Si or Ge), this method was 0.17 eV off on average, or 13% of the gap (32% at worst), and mostly too high, where guessing mid-gap is 25% off. Any that it didn't find in the gap (6) count as at its edge. That passed our mark. It gave no value for 2 more. For impurities of all sorts it missed our pass mark in Ge, since it lacked over a fifth of the levels and it often mistook the change from one guest to another: 30 levels were 23% of the gap off on average, and mostly too high. The tests of the method as it's run here weren't blind: the calculation, and our rules for which values count, were refined after results on those cases had been seen, though nothing was fitted to them."}, "values": {"host_band_gap_eV": 0.47, "stable_charges": [0], "further_charges_may_be_stable": true, "transition_levels": []}}}, "formation_energy_from_the_elements_in_mid_gap": {"about": "The guest comes from its element at 0 K, and any atom that it replaces returns to its own, so no compound limits their chemical potentials. The Fermi level is in the middle of HSE06's gap, and each method has its own lowest charge there. The elements have r²SCAN's structures and magnetic orders in each method, but for weak moments and moves worth under 0.05 eV, and any change that r²SCAN found in a larger supercell is added in each, unless the notes on HSE06 say otherwise. Unless it's noted otherwise, the r²SCAN and rev-vdW-DF2 values are VASP's, shifted by our DFT code's difference from it on single points in r²SCAN. The HSE06 value comes from the same code and supercells as its levels, with no dispersion forces. The rev-vdW-DF2 value comes from single points in VASP on r²SCAN's structures and spins, at each charge within 0.5 eV of the lowest in r²SCAN. HSE06's and rev-vdW-DF2's formation energies haven't been checked against measurements. HSE06's value rests on elemental Pt, and a hybrid is poorly suited to a metal with partly filled d bands.", "r²SCAN+rVV10": {"program": "VASP, shifted towards our DFT code", "charge": 0, "energy_eV": 0.57}, "HSE06": {"program": "our DFT code", "charge": 0, "energy_eV": 0.18, "by_charge_with_fermi_level_at_valence_band_top_eV": {"+4": 0.1, "0": 0.18}}, "rev-vdW-DF2": {"program": "VASP, shifted towards our DFT code", "charge": 0}}, "explaining_quantities": {"about": "These are for the first supercell, and the charges that came out stable, except those whose energy is only an estimate. Each functional relaxes from the last one's structure, and stops once it's predicted to gain under 8 meV more (16 in r²SCAN, after its first step), so distances may be a few hundredths of an Å off its own minimum, or still the last one's. One k-point can split bonds that should be equal, by as much as 6% for a soft centre in a narrow gap, and so a splitting of that size doesn't show a real distortion. A guest's move off its site may be false too. Orbitals are Kohn–Sham ones at the supercell's one k-point, which misses the band edges, and count from that functional's own valence-band top with no correction for the cell's charge, so they aren't transition levels. The nearest atoms needn't all be bonded.", "host_band_edges_on_r²SCAN+rVV10's_structure_with_the_mean_potentials_aligned": {"r²SCAN+rVV10": {"valence_band_top_eV": 0.0, "conduction_band_bottom_eV": 0.44}, "HSE06": {"valence_band_top_eV": -0.16, "conduction_band_bottom_eV": 0.44}}, "host_static_permittivity_in_r²SCAN_principal_values": [27.1, 157.0, 159.9], "r²SCAN+rVV10": {"moments_and_shares": "within VASP's atomic spheres", "by_charge": {"0": {"nearest_atoms_Å": {"Sb": [2.55], "Te": [2.57, 2.57, 2.78]}, "largest_move_of_a_host_atom_Å": 0.57, "the_cell's_moment_μB": 0, "highest_filled_orbital": {"eV": -0.18, "percent_on_the_guest": 3}, "lowest_empty_orbital": {"eV": 0.57, "percent_on_the_guest": 5}}}}, "HSE06": {"moments_and_shares": "Hirshfeld's and Voronoi's, in our DFT code", "by_charge": {"+4": {"nearest_atoms_Å": {"Te": [2.72, 2.72, 2.72, 2.72, 2.75, 2.75]}, "largest_move_of_a_host_atom_Å": 0.32, "the_cell's_moment_μB": 0, "highest_filled_orbital": {"eV": -0.19, "percent_on_the_guest": 1}, "lowest_empty_orbital": {"eV": 0.39, "percent_on_the_guest": 12}}, "0": {"nearest_atoms_Å": {"Sb": [2.53], "Te": [2.57, 2.58, 2.79]}, "largest_move_of_a_host_atom_Å": 0.59, "the_cell's_moment_μB": 0, "highest_filled_orbital": {"eV": -0.16, "percent_on_the_guest": 2}, "lowest_empty_orbital": {"eV": 0.89, "percent_on_the_guest": 2}}}}, "DD-RSH-CAM": {"moments_and_shares": "Hirshfeld's and Voronoi's, in our DFT code", "by_charge": {"0": {"nearest_atoms_Å": {"Sb": [2.55], "Te": [2.58, 2.58, 2.79]}, "largest_move_of_a_host_atom_Å": 0.58, "the_cell's_moment_μB": 0, "highest_filled_orbital": {"eV": -0.2, "percent_on_the_guest": 2}, "lowest_empty_orbital": {"eV": 0.71, "percent_on_the_guest": 2}}}}}, "structure": {"host": {"relaxed_in": "r²SCAN+rVV10", "relaxed_by": "our DFT code", "cell": {"a": 7.526, "b": 4.339, "c": 10.692, "beta": 103.61}, "sites": [["Bi", "2m", 0.3967, 0, 0.1951], ["Sb", "2n", 0.1013, 0.5, 0.8084], ["Te", "1a", 0, 0, 0], ["Te", "1e", 0.5, 0.5, 0], ["Te", "2m", 0.2064, 0, 0.646], ["Te", "2n", 0.2771, 0.5, 0.3604]], "starting_structure": "an ordered model of a disordered alloy, made by putting other elements into a structure from the Materials Project or the Crystallography Open Database and relaxing it with the learned potential PET-OMat"}, "defect_in_r²SCAN+rVV10": {"supercell_vectors_Å": [[-7.526, 8.678, 0.004], [5.016, 4.339, 10.388], [2.51, 8.678, -10.393]], "the_16_nearest_atoms_from_the_guest_by_charge_Å": {"0": [["Sb", 0.66, -1.16, 2.17], ["Te", -2.35, -1.04, 0.07], ["Te", 1.99, 1.61, 0.23], ["Te", -0.53, 1.15, -2.48], ["Te", 1.81, -3.21, 0.43], ["Te", -1.82, 3.36, 0.34], ["Bi", -3.16, 1.16, 2.02], ["Sb", 0.63, 3.41, 2.11], ["Te", 3.09, -0.95, -2.51], ["Te", -0.55, -3.14, -2.57], ["Te", -0.64, 1.2, 4.08], ["Sb", 0.63, -0.96, -4.24], ["Bi", -3.17, -3.21, 2.08], ["Bi", 4.44, 1.21, 2.09], ["Te", 3.18, -0.94, 4.06], ["Te", -0.69, -3.19, 4.14]]}}}, "notes": {"on all the methods": ["Charges from +4 to 0 were calculated, in a supercell of 50 atoms whose images lie 11.5 Å apart. There, at one mean-value k-point, away from Γ, VASP relaxed 177 defect structures with PBEsol, and then, with r²SCAN+rVV10, the best at each charge that the defect held. A relaxation stops, often at its first step in the second functional, once it is predicted to gain under 4 meV more in the first or 8 meV in the second (16 after its first step), and that gain is counted. One that runs out of steps may have up to 50 meV left. The size correction (after Kumagai and Oba) uses a static permittivity of 27 to 160 by axis. Across a direct gap of only 0.47 eV that permittivity may be too large, and so the correction too small. It may also be unconverged. Of the structures in PBEsol, 120 began from random places, at charges of +4, +3, +2, +1 and 0, and 43 of these came to no usable end. An earlier best structure at each such charge was also relaxed further in PBEsol, towards a tolerance of 0.2 meV. Where PBEsol left other forms near the best there, the lowest few were relaxed in r²SCAN+rVV10 too. Last, eight in PBEsol began from the best structure of a nearby charge. That stage, with its finds carried to nearby charges, lowered the first supercell's own state by 0.09 eV at +3, 0.25 eV at +2 and 0.14 eV at 0. Since the first supercell's size can decide between close structures, two more of them, at a charge of 0, were relaxed in r²SCAN+rVV10 in a larger one too. No clearly lower state came of that. After all that, one more structure was supplied, since other runs of ours suggested a lower state or a further stable charge. At +4 there was one that we had reached by relaxations, at this charge or others, from a starting structure with the guest in a host atom's place and that atom beside it. That one was relaxed in r²SCAN+rVV10 in the first supercell and, if it was sound there, in the larger one, which decides. That lowered r²SCAN+rVV10's own state by 0.46 eV at +4. Each form that we had reached so was also tried in PBEsol at any nearby charge where it seemed promising, and only the best were supplied.", "But for what was supplied, only its likeliest places and some random ones were calculated, so a lower one may have been missed.", "A guest that takes a host atom's site, and leaves that atom between the others, can count as this defect too, but the search often misses such forms. The values aren't compared with those of the two as separate defects, which may cost less.", "Only the nearest neighbours are listed, so longer bonds may be left out.", "Every value leaves out spin–orbit coupling, which in r²SCAN+rVV10 narrows the host's gap by 0.35 eV (78%). It is strong in the 5d shell of Pt, so any level or spin that involves that shell is less sure.", "The host was relaxed with its symmetry kept. On a coarser k-mesh that both codes took, VASP's gap with the supercell's PAW files differs from our DFT code's in HSE06 by −0.069 eV (−11.4%), and in DD-RSH-CAM by −0.055 eV (−11.9%). The conduction-band bottom is set by our DFT code's gap, so depths below it from VASP's cells would change by as much against VASP's own.", "DD-RSH-CAM's share of exact exchange comes from the electronic permittivity in r²SCAN, and wasn't made self-consistent. Fitted to the screening in the random-phase approximation on r²SCAN's bands, its inverse range is 1.17 Å⁻¹.", "Spin–orbit coupling closes the host's gap in r²SCAN, or nearly does, and may invert its bands, so that gap's change may understate how far the edges move.", "The search can still miss a lower structure. In 91 settled defects of a random sample, twelve further random starting structures at each charge that they held lowered the least energy at some Fermi level by over 0.1 eV in 11, in r²SCAN's first supercell. The median of those falls was 0.4 eV (17% of the gap), and the largest 1.9 eV. Counting unstable charges too, 27 of 424 states fell by over 0.1 eV. This record's search had one more round than was tested there, and how often that still misses a structure wasn't measured.", "At a charge of +3, +2 and 0, the search's last stage replaced its earlier state, for a gain of under 0.5 eV. That earlier state could still be the lower in a larger supercell or a hybrid.", "To scale any error here, 0.1 eV is 17% of this crystal's gap in HSE06. The tests and other runs of ours that the methods' notes cite mostly used earlier builds of the programs."], "on r²SCAN+rVV10": ["Aligned by the mean electrostatic potential, HSE06's valence-band top lies 0.16 eV below r²SCAN+rVV10's, and its conduction-band bottom 0.01 eV above r²SCAN+rVV10's, whose gap is 0.44 eV with the supercell's settings. Unless it is said below, a deep level stays put while those edges move, so its depth changes by that edge's shift.", "With r²SCAN+rVV10, VASP also relaxed the states that are stable or nearly so in a larger supercell, of 100 atoms whose images lie 15.1 Å apart, and corrected them likewise. That changed their energies by +0.12 eV at +4, +0.21 eV at +2 and +0.22 eV at 0. In that cell they and the perfect crystal were last relaxed with four k-points in place of one, which by itself changed their energies by up to 0.09 eV. The results include those changes, while the structures are the first cell's. Any other charge takes the change of the nearest one that was repeated. Counting from the valence-band top, the first cell alone gave no level in the gap. A still larger cell might move the formation energy by up to as much again, either way.", "The defect is neutral at every Fermi level, with no level in the gap. No positive state was found to be stable in the gap (though the crossing (+4/0) lies only 0.03 eV inside the valence band).", "At a charge of 0, it has 1 Sb at 2.55 Å and 3 Te at 2.57 to 2.78 Å.", "At a charge of +4 it or the atoms near it can rearrange, but the best such structure that was found misses being stable by 0.12 eV where it comes nearest: it has 6 Te at 2.73 to 2.76 Å, and one Sb atom has moved 3.2 Å away from it.", "These energies put the crystal 2 meV per atom above its competing phases of other formulas, which is within the functional's error, so it is taken as level with them, which narrows the chemical potentials' range or fixes them. From its element at 0 K, whatever else that would form, it costs 1.14 eV less.", "Where Pt has a partly filled d or f shell, its levels are less sure, since r²SCAN misplaces such a shell. No run was made at a negative charge, since the search stops where PBEsol shows no level of the defect's own for more electrons, so such a state isn't ruled out. No sure result came of the search for a distortion that traps an electron at a charge of +2, so a lower state at a charge of +1 may have been missed.", "At a charge of +3 and +1, where it isn't stable, the last carriers may be the band's own, which only so small a cell holds near the defect.", "The chemical potentials rest on energies at 0 K in r²SCAN+rVV10, by our DFT code, of the elements, the host and any competing phases, each relaxed within its symmetry and searched for lower magnetic states in small cells. Those phases were picked from lists of known and predicted crystals by earlier calculations and learned potentials' estimates, so one may have been missed. Unmeasured cells that seem to be only the host with a little of the guest weren't counted."], "on HSE06": ["Our DFT code then relaxed the perfect cell and seven of the defect's structures in HSE06, on the same lattice but without dispersion forces. The perfect cell's atoms moved by up to 0.05 Å, which gained 0.05 eV, and the defect's structures were given the same moves beforehand. The valence-band top and the gap of 0.63 eV are HSE06's by our DFT code for the crystal's own cell, whose atoms were relaxed likewise, but on a k-mesh and with its symmetry kept. That widened the gap by 0.03 eV.", "At each structure's end our DFT code searched for a lower electronic state, with the net spin free. The atoms were held in that search, so it can miss a state that is lower only once they have moved. For the states that count it found none more than 0.03 eV lower.", "Last, this hybrid relaxed the defect straight from each supplied structure. At +4 that gave no clearly lower state that is counted.", "With r²SCAN+rVV10, VASP also relaxed the states that are stable or nearly so in a larger supercell, of 100 atoms whose images lie 15.1 Å apart, and corrected them likewise. That changed their energies by +0.12 eV at +4, +0.21 eV at +2 and +0.22 eV at 0. In that cell they and the perfect crystal were last relaxed with four k-points in place of one, which by itself changed their energies by up to 0.09 eV. HSE06 wasn't run in that cell, and its energies at those charges are given the same changes. Any other charge takes the change of the nearest one that was repeated. But the hybrid's state takes +0.21 eV at +4 instead, which is r²SCAN+rVV10's change for another of its structures or spins.", "As the Fermi level rises through the gap, the defect's charge goes from +4 to 0. (+4/0) lies 0.02 eV above the valence-band top and 0.62 eV below the conduction-band bottom. It takes more than one electron at once (negative U), and there the charge +3 lies 0.34 eV higher, +2 lies 0.10 eV higher and +1 lies 0.20 eV higher. No negative state was found to be stable in the gap.", "Counting from the valence-band top, the study from r²SCAN+rVV10's energies, in HSE06's gap of 0.60 eV on r²SCAN's structure, has no level in the gap.", "At a charge of +4, it has 6 Te at 2.72 to 2.75 Å. At a charge of 0, it has 1 Sb at 2.53 Å and 3 Te at 2.57 to 2.79 Å.", "At a charge of +2 it can rearrange, but the best such structure that was found misses being stable by 0.10 eV where it comes nearest: it has 3 Te at 2.52 to 2.65 Å and 2 Bi at 2.81 to 3.04 Å, and one Te atom has moved 0.9 Å away from it, and two Te have formed a bond of 2.85 Å.", "The defect's own relaxation in HSE06 gained 0.07 eV at +4, 0.12 eV at +3, 0.15 eV at +2, 0.04 eV at +1 and 0.04 eV at 0.", "The following capture's numbers are only for information, and aren't settled, since one of its two states isn't counted as stable. At a charge of +3 the defect can capture a hole from the valence-band top, which frees 0.36 eV. The atoms then rearrange, by 48.2 amu^½ Å in mass-weighted distance, and give 0.65 eV to phonons, which is more than that, so it gives off no light. Of that relaxation, 0.15 eV is the correction for the cell's size, mostly for the ions' polarisation beyond it. The motion and its forces are only those within the cell. An atom moves by 1.5 Å or more, even to the nearest copy of the final structure. Any error in HSE06's gap passes into these energies. So this capture's relaxation probably includes a step from one well to another, which one pair of parabolas doesn't describe, and no phonon energy, Huang–Rhys factor, barrier or width is given. This capture is at the level (+4/+3), 0.36 eV above the valence-band top and 0.28 eV below the conduction-band bottom. That isn't among the levels above, since the state at a charge of +3 misses being stable by 0.34 eV where it comes nearest. In that state, with one unpaired electron, it has 3 Te at 2.53 to 2.66 Å and 2 Bi at 2.86 to 3.01 Å, and one Te atom has moved 0.9 Å off its site, and two Te have formed a bond of 2.85 Å.", "Where Pt has a partly filled d or f shell, its levels are less sure, since its starting structures and spins come mostly from semilocal functionals, and a hybrid too can misplace such a shell. No run was made at a negative charge, since the search stops where PBEsol shows no level of the defect's own for more electrons, so such a state isn't ruled out. That near the valence-band top, and at so high a charge, (+4/0) may not lie in the gap at all, given the error of the correction for the cell's size. No sure result came of the search for a distortion that traps an electron at a charge of +2, so a lower state at a charge of +1 may have been missed."], "on DD-RSH-CAM": ["Our DFT code then relaxed the perfect cell and seven of the defect's structures in DD-RSH-CAM, on the same lattice but without dispersion forces. The perfect cell's atoms moved by up to 0.02 Å, which gained 0.00 eV, and the defect's structures were given the same moves beforehand. The valence-band top and the gap of 0.47 eV are DD-RSH-CAM's by our DFT code for the crystal's own cell, whose atoms were relaxed likewise, but on a k-mesh and with its symmetry kept. That widened the gap by 0.01 eV. DD-RSH-CAM's share of exact exchange falls from 100% at short range to 3% at long range, which is the inverse of the crystal's electronic permittivity, and is half way between at 0.4 Å.", "At each structure's end our DFT code searched for a lower electronic state, with the net spin free. The atoms were held in that search, so it can miss a state that is lower only once they have moved. For the states that count it found none more than 0.03 eV lower.", "Last, this hybrid relaxed the defect straight from each supplied structure. At +4 that gave the state that counts, whose gain on relaxing is from there.", "With r²SCAN+rVV10, VASP also relaxed the states that are stable or nearly so in a larger supercell, of 100 atoms whose images lie 15.1 Å apart, and corrected them likewise. That changed their energies by +0.12 eV at +4, +0.21 eV at +2 and +0.22 eV at 0. In that cell they and the perfect crystal were last relaxed with four k-points in place of one, which by itself changed their energies by up to 0.09 eV. DD-RSH-CAM wasn't run in that cell, and its energies at those charges are given the same changes. Any other charge takes the change of the nearest one that was repeated.", "The defect is neutral at every Fermi level, with no level found in the gap. No positive state was found to be stable in the gap (though the crossing (+1/0) lies only 0.25 eV inside the valence band). No negative state was found to be stable in the gap.", "Counting from the valence-band top, the study from r²SCAN+rVV10's energies, in HSE06's gap of 0.6 eV, has no level in the gap.", "At a charge of 0, it has 1 Sb at 2.55 Å and 3 Te at 2.58 to 2.79 Å.", "At a charge of +2 it can rearrange, but the best such structure that was found misses being stable by 0.31 eV where it comes nearest: it has 3 Te at 2.53 to 2.66 Å and 2 Bi at 2.81 to 3.08 Å, and one Te atom has moved 0.9 Å away from it, and two Te have formed a bond of 2.87 Å.", "In DD-RSH-CAM some of the charge is in a band at a charge of +3, so that state is left out.", "The defect's own relaxation in DD-RSH-CAM gained 0.01 eV at +4, 0.07 eV at +2, 0.02 eV at +1 and 0.01 eV at 0.", "Where Pt has a partly filled d or f shell, its levels are less sure, since its starting structures and spins come mostly from semilocal functionals, and a hybrid too can misplace such a shell. No run was made at a negative charge, since the search stops where PBEsol shows no level of the defect's own for more electrons, so such a state isn't ruled out. No sure result came of the search for a distortion that traps an electron at a charge of +2, so a lower state at a charge of +1 may have been missed."]}, "run_times": ["HSE06 single point, with a search for lower states, in our DFT code, 2 runs (50 to 51 atoms): 118 to 821 s each on 8 vCPUs (AMD EPYC, Intel Xeon).", "HSE06 relaxation, with a search for lower states, in our DFT code, 8 runs (50 to 51 atoms): 300 to 2,446 s each on 8 vCPUs (AMD EPYC, Intel Xeon).", "HSE06 band edges of the host in our DFT code, 2 runs (10 atoms): 20 to 21 s each on 16 vCPUs (Intel Xeon).", "HSE06 relaxation of the host's own cell in our DFT code (10 atoms): 47 s on 8 vCPUs (AMD EPYC).", "DD-RSH-CAM single point, with a search for lower states, in our DFT code (50 atoms): 683 s on 8 vCPUs (Intel Xeon).", "DD-RSH-CAM relaxation, with a search for lower states, in our DFT code, 7 runs (50 to 51 atoms): 522 to 2,671 s each on 8 vCPUs (AMD EPYC, Intel Xeon).", "DD-RSH-CAM band edges of the host in our DFT code, 2 runs (10 atoms): 20 to 38 s each on 16 vCPUs (AMD EPYC, Intel Xeon).", "DD-RSH-CAM relaxation of the host's own cell in our DFT code (10 atoms): 58 s on 8 vCPUs (AMD EPYC).", "HSE06 relaxation, with a search for lower states, in our DFT code (51 atoms): 17 s on one H100.", "DD-RSH-CAM relaxation, with a search for lower states, in our DFT code (51 atoms): 24 s on one H100.", "HSE06 single point of a reference in our DFT code (1 atoms): 9 s on 8 vCPUs (AMD EPYC).", "r²SCAN+rVV10 single point, with a search for lower states, in our DFT code, 2 runs (50 to 51 atoms): 272 to 475 s each on 8 vCPUs (Intel Xeon).", "r²SCAN+rVV10 single point of a reference in our DFT code (1 atoms): 4 s on 8 vCPUs (AMD EPYC)."]}